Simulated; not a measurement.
{"material": "amorphous SiO₂/largely crystalline HfO₂ with an oxide layer of 50% La and 50% U", "family": "dipole layers between amorphous silica and largely crystalline hafnia", "design": {"dopant": "U", "codopant": "La", "share": 50}, "added_cations_1e14_per_cm2": {"La": 3.63, "U": 3.63}, "method": "Learned potentials made this structure. NEP89 quenched the two films, and PET-MAD relaxed them, and then, with every mass set to 25 u, melted the middle of the stack at 5000 K, held it at 3200 K for 4.5 ps, cooled it to 1400 K in 9 ps and then to 100 K, and relaxed it. r²SCAN at 500 eV (PAW, Γ point, dipole correction) then relaxed it for up to 12 steps, towards 0.12 eV/Å. Atoms tagged 0 stayed where the potentials put them, and those tagged 2 moved as one body. The undoped stacks' and crystalline oxides' values were calculated beforehand in the DFT code, with the same PAW files. A threshold shift is the vacuum step of a blank, which is the same stack with a layer of HfO₂, less this stack's.", "check_against_measurements": "This method missed its check: for six elements, differences between mean shifts were 0.32 V off, where 0.25 was allowed and predicting no change gives 0.44. That supports a large change's direction, and not its size. The other quantities are unchecked. No measured shift was compared for U.", "limits": "There is no silicon channel, gate metal or fixed charge, and the layer was put at the interface by hand. The potentials have no explicit long-range electrostatics. PET-MAD's energies favour large dipoles more than r²SCAN's do, so it probably exaggerates differences between layers. The slab's free faces can set its gap. The melt's height is fixed by an assumed volume for each oxide, which the added thickness mostly repeats.", "note": "This is one small glass. Its step scatters from glass to glass by 0.6 to 1.2 V, depending on the layer, so only the mean of many is a prediction. A state's shares are as the DFT code divides it among the atoms, and another division would give other shares.", "zero_of_the_shifts": "The blank only adds HfO₂ to HfO₂, which should shift nothing, yet its vacuum step lies 0.26 ± 0.05 V from that of the stack with no layer, for an unknown cause. So the zero of these shifts is unsure by about that much, and those from the blank were mostly more negative than the measured ones.", "threshold_shift_of_all_cells_V": {"mean": -0.339, "standard_error": 0.064, "cells": 125, "mean_from_the_stack_with_no_layer": -0.081}, "r2SCAN": {"vacuum_step_hafnia_less_silica_eV": -2.461, "slab_gap_eV": 0.658, "highest_filled_state_shares": {"Si": 0.04, "O": 0.94, "Hf": 0.0, "U": 0.0, "La": 0.02}, "lowest_empty_state_shares": {"Si": 0.0, "O": 0.08, "Hf": 0.0, "U": 0.92, "La": 0.0}, "threshold_shift_V": 0.486, "largest_force_left_eV_per_angstrom": 0.095, "dopants": {"La": {"effective_coordination_number": 5.71, "oxygen_bond_angstrom": 2.439, "share_of_its_oxygens_on_Si": 0.46, "share_of_its_oxygens_on_Hf": 0.62}, "U": {"effective_coordination_number": 4.62, "oxygen_bond_angstrom": 2.022, "share_of_its_oxygens_on_Si": 0.32, "share_of_its_oxygens_on_Hf": 0.53}}, "Si_O_Si_bridges": 40, "oxygens_on_one_Si": 16, "O_O_bonds": 0}, "structure_from_the_learned_potentials": {"cell_angstrom": [10.5, 10.5, 30.0], "elements": "Si Si O O O Si O Si Si O O Si O O Si O O O O O O Si O O Si Si Si Si O O O Si O O O O Si O Si O O O O O Si O O O Si O O Si O Si O O Si O O O Si O Si O O O O O Si O Si O O O O Hf O Hf O Hf O O Hf O Hf Hf O O Hf O O O Hf O Hf O Hf O O O Hf O Hf O Hf Hf O Hf O O O O O O O O O O O O Hf O O O O Hf Hf O O Hf O O O Hf Hf Hf O Hf O O Hf O O O U U O O O O O O La La O O O La O O O O O La O U O O O U", "tags": "01101100010001111011011010111101100111011111110010010011101000001100010021211111222212222112121221111122111221211121212122121212122221222111221111111111111111111111111111", "positions_angstrom": [[5.265, 9.789, 6.22], [7.462, 5.822, 9.244], [7.092, 7.532, 20.04], [4.364, 3.748, 6.624], [8.498, 5.225, 10.329], [10.056, 3.268, 12.892], [2.082, 4.79, 7.275], [4.171, 7.804, 8.233], [0.012, 1.104, 6.946], [4.096, 10.236, 12.17], [4.382, 6.175, 7.952], [0.307, 8.926, 5.955], [2.952, 1.602, 7.429], [2.744, 4.406, 15.24], [9.435, 8.23, 11.435], [8.364, 2.247, 16.251], [6.527, 8.276, 14.484], [5.263, 8.869, 7.597], [9.052, 2.514, 9.724], [9.674, 9.777, 12.017], [6.665, 4.502, 8.745], [5.702, 8.195, 10.556], [1.794, 2.926, 9.162], [0.81, 10.486, 6.058], [0.131, 0.386, 12.784], [8.231, 9.89, 6.192], [0.944, 7.385, 13.27], [6.801, 7.38, 13.118], [5.527, 7.794, 12.151], [9.177, 10.09, 16.795], [0.596, 0.721, 8.444], [4.249, 3.606, 12.052], [0.334, 0.372, 14.42], [3.448, 6.298, 5.584], [4.139, 8.991, 5.293], [3.316, 0.459, 15.959], [3.054, 0.706, 11.493], [6.617, 2.575, 10.818], [2.056, 1.378, 8.762], [10.208, 7.952, 14.252], [9.271, 8.33, 9.815], [1.56, 0.458, 12.111], [8.14, 7.69, 12.237], [6.163, 7.632, 17.366], [9.542, 3.986, 10.068], [4.732, 4.209, 10.61], [1.498, 8.148, 5.164], [10.365, 4.466, 8.751], [4.473, 0.956, 16.983], [6.758, 9.815, 5.533], [2.825, 8.132, 7.374], [5.862, 3.428, 9.706], [8.307, 6.558, 8.044], [2.994, 7.885, 5.767], [4.234, 8.089, 9.811], [2.841, 0.535, 9.876], [2.016, 4.511, 13.772], [8.932, 0.849, 6.583], [0.268, 7.407, 11.79], [9.318, 9.075, 5.266], [3.603, 5.219, 6.844], [0.397, 2.699, 6.836], [4.455, 2.186, 7.231], [5.073, 0.924, 6.394], [6.518, 6.933, 9.902], [3.108, 4.623, 12.613], [5.297, 2.321, 8.63], [10.45, 8.149, 7.373], [1.056, 3.74, 7.945], [6.49, 9.557, 10.381], [9.045, 8.014, 8.203], [8.076, 9.159, 7.625], [2.138, 5.706, 24.776], [4.139, 7.019, 15.296], [9.133, 5.706, 24.773], [8.967, 8.507, 19.743], [5.614, 4.851, 20.93], [3.655, 5.586, 20.622], [3.894, 9.773, 19.201], [7.173, 0.726, 20.636], [9.126, 2.896, 24.832], [2.132, 0.455, 24.782], [0.384, 1.747, 24.41], [0.388, 0.494, 22.827], [0.335, 5.398, 20.685], [9.14, 9.585, 23.313], [9.138, 0.457, 24.784], [0.384, 3.22, 23.024], [3.885, 6.996, 24.409], [0.506, 4.516, 18.875], [4.286, 7.338, 19.893], [5.635, 8.146, 24.836], [5.67, 8.601, 18.947], [5.631, 0.455, 24.769], [2.366, 8.457, 19.548], [7.393, 0.488, 22.826], [2.136, 4.333, 23.305], [9.398, 6.878, 20.774], [2.048, 4.402, 21.264], [9.071, 10.14, 21.129], [7.551, 5.662, 20.619], [5.72, 9.868, 21.104], [9.131, 4.331, 23.307], [7.371, 5.742, 22.826], [1.702, 2.803, 18.868], [3.958, 0.67, 20.662], [2.289, 1.753, 20.563], [5.628, 4.336, 23.309], [2.138, 2.898, 24.833], [7.46, 1.837, 18.889], [2.135, 8.148, 24.835], [7.089, 1.385, 13.744], [2.705, 7.506, 17.769], [7.464, 9.839, 19.063], [7.39, 8.466, 23.024], [1.509, 0.561, 18.217], [5.63, 5.704, 24.787], [9.525, 7.492, 18.115], [3.873, 0.486, 22.821], [3.278, 4.412, 18.99], [5.636, 9.577, 23.306], [5.628, 2.896, 24.833], [1.857, 6.802, 20.508], [3.886, 8.462, 23.016], [9.102, 4.408, 21.233], [3.88, 1.746, 24.402], [7.516, 0.712, 17.267], [3.882, 3.21, 23.008], [5.529, 1.917, 20.627], [7.384, 6.995, 24.411], [0.388, 8.466, 23.014], [0.39, 5.743, 22.822], [7.378, 3.216, 23.014], [0.545, 0.476, 20.666], [0.388, 7.0, 24.404], [2.137, 9.584, 23.307], [3.89, 5.739, 22.825], [6.111, 6.493, 15.726], [2.275, 9.767, 21.217], [8.415, 6.506, 15.999], [7.381, 1.749, 24.405], [9.14, 8.146, 24.836], [9.721, 1.701, 12.484], [10.341, 4.025, 11.502], [9.819, 7.87, 16.21], [6.931, 2.984, 14.588], [10.449, 2.008, 19.657], [8.862, 3.768, 13.838], [0.887, 2.612, 16.897], [1.131, 5.85, 13.713], [1.039, 9.065, 16.362], [3.458, 2.233, 11.78], [5.626, 3.568, 18.533], [4.171, 9.169, 14.111], [5.324, 3.442, 13.273], [5.694, 1.947, 16.394], [2.208, 8.292, 13.488], [9.298, 4.343, 17.133], [0.415, 9.211, 19.582], [0.798, 6.111, 16.426], [6.862, 4.417, 15.903], [0.982, 3.261, 13.7], [7.656, 4.835, 18.816], [7.907, 0.816, 10.631], [4.751, 5.31, 17.005], [2.862, 5.908, 16.634], [3.853, 1.84, 18.235], [5.586, 10.276, 17.376], [6.658, 5.924, 13.764], [0.908, 0.587, 16.399]]}, "structure_after_r2SCAN": {"cell_angstrom": [10.5, 10.5, 30.0], "elements": "Si Si O O O Si O Si Si O O Si O O Si O O O O O O Si O O Si Si Si Si O O O Si O O O O Si O Si O O O O O Si O O O Si O O Si O Si O O Si O O O Si O Si O O O O O Si O Si O O O O Hf O Hf O Hf O O Hf O Hf Hf O O Hf O O O Hf O Hf O Hf O O O Hf O Hf O Hf Hf O Hf O O O O O O O O O O O O Hf O O O O Hf Hf O O Hf O O O Hf Hf Hf O Hf O O Hf O O O U U O O O O O O La La O O O La O O O O O La O U O O O U", "tags": "01101100010001111011011010111101100111011111110010010011101000001100010021211111222212222112121221111122111221211121212122121212122221222111221111111111111111111111111111", "positions_angstrom": [[5.265, 9.789, 6.22], [7.478, 5.81, 9.23], [7.135, 7.311, 19.86], [4.364, 3.748, 6.624], [8.502, 5.207, 10.328], [10.112, 3.141, 12.813], [2.082, 4.79, 7.275], [4.171, 7.804, 8.233], [0.012, 1.104, 6.946], [4.154, 10.165, 12.119], [4.382, 6.175, 7.952], [0.307, 8.926, 5.955], [2.952, 1.602, 7.429], [2.752, 4.229, 15.174], [9.465, 8.126, 11.382], [8.369, 1.987, 16.017], [6.626, 8.061, 14.429], [5.263, 8.869, 7.597], [9.007, 2.493, 9.714], [9.708, 9.642, 12.013], [6.665, 4.502, 8.745], [5.71, 8.155, 10.54], [1.79, 2.921, 9.173], [0.81, 10.486, 6.058], [0.183, 0.252, 12.708], [8.231, 9.89, 6.192], [0.987, 7.202, 13.129], [6.854, 7.208, 13.029], [5.554, 7.691, 12.132], [9.262, 9.871, 16.648], [0.596, 0.721, 8.444], [4.243, 3.527, 11.978], [0.377, 0.199, 14.342], [3.448, 6.298, 5.584], [4.139, 8.991, 5.293], [3.305, 0.243, 15.826], [3.092, 0.618, 11.437], [6.587, 2.604, 10.848], [2.056, 1.378, 8.762], [10.252, 7.802, 14.109], [9.275, 8.318, 9.798], [1.611, 0.302, 12.05], [8.188, 7.551, 12.18], [6.328, 7.435, 17.186], [9.527, 3.956, 10.04], [4.701, 4.19, 10.569], [1.498, 8.148, 5.164], [10.365, 4.466, 8.751], [4.502, 0.739, 16.806], [6.758, 9.815, 5.533], [2.825, 8.132, 7.374], [5.863, 3.43, 9.686], [8.307, 6.558, 8.044], [2.994, 7.885, 5.767], [4.235, 8.079, 9.819], [2.873, 0.501, 9.831], [2.036, 4.368, 13.697], [8.932, 0.849, 6.583], [0.299, 7.265, 11.666], [9.318, 9.075, 5.266], [3.603, 5.219, 6.844], [0.397, 2.699, 6.836], [4.455, 2.186, 7.231], [5.073, 0.924, 6.394], [6.521, 6.905, 9.89], [3.134, 4.559, 12.567], [5.297, 2.321, 8.63], [10.45, 8.149, 7.373], [1.056, 3.74, 7.945], [6.511, 9.512, 10.435], [9.045, 8.014, 8.203], [8.076, 9.159, 7.625], [2.202, 5.472, 24.537], [4.183, 6.755, 15.151], [9.198, 5.472, 24.533], [9.003, 8.278, 19.546], [5.669, 4.622, 20.668], [3.711, 5.362, 20.39], [3.972, 9.557, 18.993], [7.24, 0.504, 20.414], [9.191, 2.662, 24.593], [2.197, 0.221, 24.543], [0.449, 1.513, 24.171], [0.453, 0.26, 22.587], [0.383, 5.181, 20.454], [9.204, 9.351, 23.073], [9.203, 0.223, 24.545], [0.448, 2.986, 22.785], [3.95, 6.762, 24.169], [0.541, 4.294, 18.651], [4.339, 7.109, 19.674], [5.699, 7.912, 24.596], [5.729, 8.377, 18.754], [5.695, 0.221, 24.529], [2.431, 8.25, 19.316], [7.458, 0.254, 22.587], [2.201, 4.099, 23.066], [9.446, 6.651, 20.557], [2.096, 4.159, 21.006], [9.132, 9.904, 20.902], [7.606, 5.434, 20.391], [5.788, 9.646, 20.872], [9.195, 4.097, 23.067], [7.436, 5.508, 22.587], [1.76, 2.608, 18.736], [4.028, 0.462, 20.434], [2.346, 1.532, 20.392], [5.693, 4.102, 23.07], [2.202, 2.664, 24.594], [7.523, 1.602, 18.646], [2.2, 7.914, 24.595], [7.138, 1.27, 13.444], [2.893, 7.44, 17.496], [7.513, 9.616, 18.846], [7.454, 8.232, 22.784], [1.584, 0.3, 18.14], [5.695, 5.47, 24.548], [9.475, 7.239, 17.893], [3.938, 0.252, 22.582], [3.314, 4.222, 18.73], [5.701, 9.343, 23.066], [5.692, 2.662, 24.594], [1.917, 6.558, 20.213], [3.951, 8.228, 22.776], [9.161, 4.177, 20.999], [3.945, 1.512, 24.163], [7.55, 0.46, 17.051], [3.947, 2.976, 22.768], [5.608, 1.692, 20.412], [7.449, 6.761, 24.171], [0.453, 8.232, 22.774], [0.454, 5.509, 22.582], [7.442, 2.982, 22.774], [0.611, 0.226, 20.419], [0.453, 6.766, 24.165], [2.202, 9.35, 23.068], [3.954, 5.505, 22.585], [6.19, 6.253, 15.596], [2.345, 9.532, 20.974], [8.528, 6.208, 15.749], [7.445, 1.515, 24.165], [9.205, 7.912, 24.597], [9.804, 1.58, 12.401], [10.35, 3.964, 11.467], [9.83, 7.648, 16.031], [6.95, 2.824, 14.392], [10.498, 1.796, 19.485], [8.924, 3.598, 13.804], [0.936, 2.325, 16.759], [1.113, 5.682, 13.64], [1.087, 8.852, 16.249], [3.446, 2.154, 11.756], [5.703, 3.338, 18.303], [4.217, 8.97, 13.976], [5.286, 3.314, 13.235], [5.691, 1.733, 16.168], [2.258, 8.088, 13.364], [9.337, 4.055, 16.909], [0.457, 8.922, 19.37], [0.893, 6.02, 16.322], [6.897, 4.195, 15.808], [1.033, 3.103, 13.619], [7.728, 4.603, 18.6], [7.861, 0.818, 10.721], [4.851, 5.168, 16.902], [2.946, 5.739, 16.531], [3.917, 1.603, 18.084], [5.618, 10.049, 17.149], [6.689, 5.723, 13.617], [0.966, 0.338, 16.302]]}, "run_times": ["melt and quench of 2 cells with the learned potential PET-MAD, 64 runs (170 atoms): 2,102 to 7,234 s each on 4 vCPUs (AMD EPYC, Intel Xeon).", "r²SCAN relaxation, 128 runs (170 atoms): 391 to 4,549 s each on 16 vCPUs (AMD EPYC, Intel Xeon).", "HSE06 single point, 4 runs (170 atoms): 601 to 2,364 s each on 16 vCPUs (AMD EPYC, Intel Xeon)."]}